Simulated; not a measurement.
{"formula": "MgNi2Zn3", "space_group": "P6/mmm", "property": "relaxed structure and formation energy", "method": {"name": "r²SCAN", "program": "dft", "known_error": "On alloys and other crystals with few anions or none in our tests, it missed measured formation enthalpies by 0.05 eV per atom and volumes by 1.5% on average. Its competing phases and elements may have used any of our builds. Put on one zero, their energies agreed within 0.13 meV per atom in nine of ten, but about one magnetic run in fifty ended in another state."}, "notes": ["A learned potential took the relaxation's first steps, and DFT finished it. No distortion of lower symmetry was looked for, except any that an order of spins or orbitals brings, so the crystal may be unstable against one.", "The hull is built from a list of measured and predicted phases of these elements, in the same method. Most of those were relaxed by a learned potential and then loosely by DFT, which in a few left the potential's cell as it was.", "In our tests the cohesive energies of 22 transition metals missed by 0.4 eV per atom on average, and a compound carries its elements' errors in proportion.", "The states at the Fermi level are averaged over about 0.1 eV.", "A label such as Mg1 counts that element's sites, in the structure's order.", "The formation energy is relative to hcp Mg, ferromagnetic fcc Ni and hcp Zn.", "Our list of phases has no other structure of this formula, so none was compared."], "values": {"formation_energy_eV_per_atom": -0.209, "energy_above_hull_meV_per_atom": 44, "cohesive_energy_eV_per_atom": 2.78, "band_gap_eV": 0.0, "states_at_fermi_level_per_eV_per_atom": 0.51, "unenhanced_sommerfeld_coefficient_mJ_per_K2_per_mol_of_atoms": 1.19, "density_g_per_cm3": 6.56, "volume_Å3_per_atom": 14.26, "magnetic_order": "none", "dimensions_of_bonding": 3, "is_polar": false, "nearest_neighbours_Å": {"Ni–Zn": 2.39, "Mg–Ni": 2.7}, "neighbours": {"Mg1": "6 Ni at 2.70 Å and 12 Zn at 3.24 Å", "Mg2": "6 Ni at 3.03 Å and 12 Zn (6 at 3.04 and 6 at 3.19 Å)", "Ni": "6 Zn (2 at 2.39 and 4 at 2.42 Å), 3 Mg (1 at 2.70 and 2 at 3.03 Å) and 2 Ni at 2.70 Å", "Zn1": "4 Ni at 2.39 Å, 4 Zn at 2.66 Å and 4 Mg at 3.19 Å", "Zn2": "4 Ni at 2.42 Å, 4 Zn (2 at 2.55 and 2 at 2.66 Å) and 4 Mg (2 at 3.04 and 2 at 3.24 Å)"}, "shortest_distances_of_other_pairs_Å": {"Mg–Mg": 3.99}, "lowest_mixture_of_other_formulas": [{"formula": "NiZn", "space_group": "P4/mmm", "share_of_atoms": 0.5, "formation_energy_eV_per_atom": -0.254, "structure_is_from": "the Materials Project"}, {"formula": "Mg2NiZn3", "space_group": "R-3m", "share_of_atoms": 0.5, "formation_energy_eV_per_atom": -0.253, "structure_is_from": "Alexandria"}], "energy_above_that_mixture_meV_per_atom": 44}, "structure": {"cell": {"a": 8.613, "c": 3.995}, "sites": [["Mg", "1a", 0, 0, 0], ["Mg", "2d", "1/3", "2/3", 0.5], ["Ni", "6l", 0.1809, 0.3618, 0], ["Zn", "3f", 0.5, 0, 0], ["Zn", "6k", 0.2962, 0, 0.5]], "relaxed_in": "r²SCAN", "before_relaxation": {"source": "a guess, made by putting other elements into another crystal's structure, and relaxing or resizing it with learned potentials", "space_group": "P6/mmm", "cell": {"a": 8.639, "c": 3.974}, "sites": [["Mg", "1a", 0, 0, 0], ["Mg", "2d", "1/3", "2/3", 0.5], ["Ni", "6l", 0.1811, 0.3622, 0], ["Zn", "3f", 0.5, 0, 0], ["Zn", "6k", 0.2964, 0, 0.5]]}}, "notes_on_the_results": {"notes": ["The relaxed crystal is itself among the listed phases, one built by analogy with a form of CaNi₂Zn₃.", "No lower state came from starting with parallel or opposed spins."]}, "run_times": {"relaxation_and_ground_state": ["The learned potential PET-OMat, first guess at the structure, which DFT may not use (18 atoms): 10 s on 4 vCPUs (AMD EPYC).", "r²SCAN single point, 8 runs (18 atoms): from 16 s (144 k-points, light settings) to 45 s (432 k-points) on 4 vCPUs (Intel Xeon), summing to 4.2 min.", "r²SCAN single point, 4 runs (spin-polarised, light settings): from 10 s (36 atoms, 80 k-points) to 33 s (18 atoms, 144 k-points) on 16 vCPUs, summing to 82 s.", "r²SCAN relaxation, 2 runs (18 atoms, 5 steps): 26 s (432 k-points) and 30 s (225 k-points) on 16 vCPUs (Intel Xeon).", "r²SCAN single point with band energies (18 atoms, 250 k-points, bands at 108 k-points): 15 s on 16 vCPUs (AMD EPYC).", "Together these used 58 vCPU-minutes."]}}